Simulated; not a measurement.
{"formula": "Rh4PtIn5", "space_group": "P4/mmm", "property": "orbital make-up of the electronic states", "method": {"name": "r²SCAN, with Löwdin's projections of the states", "program": "our DFT code", "known_error": "In our tests on 61 crystals, our DFT code and VASP agreed within 0.05 eV on a centre and 1 point on a share nine times in ten, but another choice of orbitals often changes a share by 10 to 60% of itself, and typically moves a centre by 0.1 eV, or by 0.3 for an early metal's d and 0.7 for a metal's p."}, "notes": ["Our DFT code projects the states on free atoms' orbitals, made orthogonal by Löwdin's method, and our own script averages over energy, so counts and shares are approximate.", "A shell's centre is the mean energy of the middle 80% of its filled states, over all its element's atoms, and its marks are the means around their 10% and 90% points. Its count includes its share of the bonds, so a formally empty shell has one too.", "Energies are from the Fermi level, and states are counted down to −12 eV, or −17 for In 5s and In 5p. A shell may have gaps between its marks, so its centre is a mean and needn't be a level. Weight in a distant band can pull a mark far out, and the centre too.", "Densities of states are of both spins, and are converged to about 5%, except beside narrow peaks and in dips. Those at the Fermi level are averaged over about 0.1 eV, so beside a steep edge they take in its tail.", "The rest of the states lies in shells that aren't named, such as most elements' outer s, or in no orbital, as between the atoms. Most metals' empty p shells aren't projected on, so their neighbours' counts and shares take in part of that weight.", "These states are calculated without spin–orbit coupling, which would split In 5p and Pt 5d."], "values": {"filled_shells": {"Rh 4d": {"electrons_per_atom": 8.5, "centre_eV": -2.5, "lower_mark_eV": -4.5, "upper_mark_eV": -1.2}, "Pt 5d": {"electrons_per_atom": 9.1, "centre_eV": -3.5, "lower_mark_eV": -5.4, "upper_mark_eV": -1.8}, "In 5s": {"electrons_per_atom": 0.9, "centre_eV": -7.07, "lower_mark_eV": -9.4, "upper_mark_eV": -4.2}, "In 5p": {"electrons_per_atom": 2.0, "centre_eV": -4.33, "lower_mark_eV": -8.0, "upper_mark_eV": -1.4}}, "states_at_the_fermi_level_per_eV_per_atom": 0.36, "mean_states_per_eV_per_atom_in_ranges_from_the_fermi_level": {"−1.5 to 0 eV": 0.5, "−0.3 to 0 eV": 0.35, "0 to 0.3 eV": 0.38, "0 to 1.5 eV": 0.4}, "shares_at_the_fermi_level_percent": {"Rh 4d": 53, "In 5p": 26, "Pt 5d": 9, "In 5s": 4, "the rest": 8}, "states_at_the_fermi_level_per_eV_per_atom_of_its_element": {"Rh 4d": 0.48, "Pt 5d": 0.33, "In 5s": 0.029, "In 5p": 0.18}}, "structure": {"cell": {"a": 3.147, "c": 16.86}, "sites": [["Rh", "2g", 0, 0, 0.2049], ["Rh", "2g", 0, 0, 0.402], ["Pt", "1a", 0, 0, 0], ["In", "1d", 0.5, 0.5, 0.5], ["In", "2h", 0.5, 0.5, 0.1053], ["In", "2h", 0.5, 0.5, 0.3032]], "relaxed_in": "r²SCAN", "starting_structure": "a calculated one from the Alexandria database"}, "ground_state": {"method": "r²SCAN", "program": "our DFT code", "energy_above_hull_meV_per_atom": 32, "magnetic_order": "none"}, "notes_on_the_results": {"notes": ["Within 1.5 eV of the Fermi level the density of states, per eV and atom and averaged over about 0.1 eV, is highest (1.65) at the lower end of that range. Within 1.5 eV of the Fermi level it is lowest (0.26) at the upper end of that range."]}, "run_times": {"this_property": ["Our DFT code, r²SCAN single point with density of states (10 atoms, 363 k-points, 1,764-point k-mesh for the density of states): 21 s on 16 vCPUs (AMD EPYC)."]}}